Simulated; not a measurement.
{"formula": "Sc5Co2AuIn2", "space_group": "P4/mbm", "property": "magnetic ground state among collinear orders", "method": {"name": "r²SCAN", "program": "dft", "known_error": "On metals of V to Ni other than oxides and halides in our tests, it told rightly whether a magnet has a net moment or is an antiferromagnet in 82 of 96, made strong magnets' net moments 14% too large on average, and gave moments to 13 of 22 that have no magnetic order. Its competing phases and elements may have used any of our builds. Put on one zero, their energies agreed within 0.13 meV per atom in nine of ten, but about one magnetic run in fifty ended in another state."}, "notes": ["The moments are spins alone, and a site's is that within a sphere whose radius is about 0.4 of its atom's shortest bond.", "A label such as Sc1 counts that element's sites, in the structure's order.", "The values with spin–orbit coupling rest on a further run, with no atom moved and the spins started along c. All the others leave it out.", "r²SCAN puts the magnetic metals Cr, Fe and Co too low in energy beside many of their compounds, so one that has been made can seem unstable, most of all where that element is among its competing phases.", "Plain r²SCAN's moments in the antiferromagnetic metals that we tested were about right where the measured ones are large, but 1 to 2 μB too high where those are about 2 μB or less. Plain r²SCAN also gives moments, small or large, to many metals that have no magnetic order."], "caution": "Some of these results are doubtful; see the notes after them.", "structure": {"cell": {"a": 10.935, "c": 3.268}, "sites": [["Sc", "2c", 0, 0.5, 0.5], ["Sc", "8j", 0.073, 0.2052, 0.5], ["Co", "4g", 0.3684, 0.8684, 0], ["Au", "2a", 0, 0, 0], ["In", "4g", 0.1733, 0.6733, 0]], "relaxed_in": "r²SCAN", "starting_structure": "a calculated one from the Alexandria database"}, "values": {"magnetic_order": "antiferromagnetic", "kind_of_order_is_decided_in_this_method": false, "net_moment_μB_per_formula_unit": 0.0, "site_moments_μB": {"Sc1": [0.12, -0.12], "Sc2": [0.11, -0.11], "Co": [0.72, -0.72]}, "with_spin_orbit": {"sizes_of_spin_moments_μB": {"Co": 0.73}}, "without_it_on_the_same_k_points": {"sizes_of_spin_moments_μB": {"Co": 0.74}}, "list_of_orders": [{"order": "the ground state's order (spins opposed in none of the Co–Co pairs at 4.08 Å and half at 6.06 Å)", "energy_meV_per_magnetic_atom": -2.3}, {"order": "parallel spins on Co", "energy_meV_per_magnetic_atom": 0}, {"order": "spins opposed in none of the Co–Co pairs at 4.08 Å and all at 6.06 Å", "energy_meV_per_magnetic_atom": 1.7}, {"order": "spins opposed in half of the Co–Co pairs at 4.08 Å and half at 6.06 Å", "energy_meV_per_magnetic_atom": 2.3}]}, "ground_state": {"method": "r²SCAN", "program": "dft", "energy_above_hull_meV_per_atom": 105}, "notes_on_the_results": {"notes": ["By their coarse meshes of k-points, the list's energies can be several meV off.", "The magnetic order is undecided, since the lowest states are too close to rank with confidence. The values are for one of them. Spins are parallel out to 5.22 Å, and opposed in half of the Co–Co pairs at 6.05 Å and in none at 6.54 Å. The spins form alternating (110) layers, 2.0 to 3.7 Å apart.", "This is the lowest state found from 11 collinear starts. The list's distances and energies, per Co, are from rougher runs with fewer k-points, on the structure relaxed from parallel spins. With the two compared states relaxed and with the full k-points, this state lies 2.5 meV per Co below the state whose large Co spins are parallel. The list leaves out further states, from +4.9 up."]}}